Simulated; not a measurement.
{"formula": "LiCrO2", "space_group": "R-3m", "property": "relaxed structure and formation energy", "method": {"name": "r²SCAN+U (U = 1 eV on Cr)", "program": "dft", "known_error": "On oxides and halides with a U in our tests, it missed measured formation enthalpies by 0.03 eV per atom and volumes by 1% on average. Its competing phases and elements may have used any of our builds. Put on one zero, their energies agreed within 0.13 meV per atom in nine of ten, but about one magnetic run in fifty ended in another state."}, "notes": ["A learned potential took the relaxation's first steps, and DFT finished it. No distortion of lower symmetry was looked for, except any that an order of spins or orbitals brings, so the crystal may be unstable against one.", "The hull is built from a list of measured and predicted phases of these elements, in the same method. Most of those were relaxed by a learned potential and then loosely by DFT, which in a few left the potential's cell as it was.", "The energies of the metals with a U, and of O₂, F₂ and Cl₂, each have a shift that is fitted to measured formation enthalpies.", "The formation energy is relative to bcc Li, Cr's fitted energy and O₂'s fitted energy.", "Its gap is called direct or indirect in the zone of the magnetic cell, which is 4 times as large as the crystal's primitive cell and folds its bands.", "In our tests on oxides, the gap in r²SCAN with a U missed measured ones by 0.5 eV on average, and was about as often too wide as too narrow.", "r²SCAN+U can choose the wrong magnetic order, or give one to a crystal that really has none."], "caution": "Some of these results are doubtful; see the notes after them.", "structure": {"cell": {"a": 2.9, "c": 14.382}, "sites": [["Li", "3a", 0, 0, 0], ["Cr", "3b", 0, 0, 0.5], ["O", "6c", 0, 0, 0.2424]], "relaxed_in": "r²SCAN+U (U = 1 eV on Cr)", "before_relaxation": {"source": "a measured one from the Crystallography Open Database", "space_group": "R-3m", "cell": {"a": 2.901, "c": 14.431}, "sites": [["Li", "3a", 0, 0, 0], ["Cr", "3b", 0, 0, 0.5], ["O", "6c", 0, 0, 0.2416]]}}, "values": {"formation_energy_eV_per_atom": -2.41, "energy_above_hull_meV_per_atom": 0, "band_gap_eV": 3.45, "gap_is_direct": false, "least_direct_gap_eV": 3.47, "density_g_per_cm3": 4.33, "volume_Å3_per_atom": 8.73, "magnetic_order": "antiferromagnetic", "kind_of_order_is_decided_in_this_method": true, "net_moment_μB_per_formula_unit": 0.0, "dimensions_of_bonding": 3, "is_polar": false, "nearest_neighbours_Å": {"Cr–O": 2.0, "Li–O": 2.12}, "neighbours": {"Li": "6 O at 2.12 Å [LiO₆ octahedron, angles 86 to 94°]", "Cr": "6 O at 2.00 Å [CrO₆ octahedron, angles 87 to 93°]", "O": "3 Cr at 2.00 Å and 3 Li at 2.12 Å"}, "shortest_distances_of_other_pairs_Å": {"Li–Li": 2.9, "Cr–Cr": 2.9, "Li–Cr": 2.92}, "lowest_mixture_of_other_formulas": [{"formula": "Li7Cr5O12", "space_group": "C2/m", "share_of_atoms": 0.545, "formation_energy_eV_per_atom": -2.319, "structure_is_by_analogy": true}, {"formula": "Li4Cr5O10", "space_group": "P-1", "share_of_atoms": 0.432, "formation_energy_eV_per_atom": -2.331, "structure_is_from": "the Materials Project"}, {"formula": "Cr", "share_of_atoms": 0.023}], "energy_above_that_mixture_meV_per_atom": -139}, "measured": ["Measured at an unlisted temperature: a = 2.901 Å and c = 14.431 Å (Lu and Dahn, Journal of the Electrochemical Society 149, A1454, 2002; COD 1532839). The relaxed volume is 0.4% smaller. In the measured cell, the relaxed fractional coordinates put every atom within 0.02 Å of its measured place.", "The measured magnetic order is antiferromagnetic, in a 120° pattern whose chirality is staggered along c, at low temperature (quoted by Tóth et al., Nature Communications, 2016).", "The measured ordered moment of its Cr atoms is 2.68 ± 0.13 μB (quoted by Mazin, arXiv:cond-mat/0701520, 2007).", "The measured Néel temperature is about 62 K, by NMR, susceptibility and heat capacity, on a polycrystal (Alexander et al., arXiv:cond-mat/0612435, 2006).", "The measured direction of the moments is in a plane containing c, in a 120° pattern (quoted by Olariu et al., arXiv:cond-mat/0604483, 2006).", "The measured Weiss temperature is −620 K, from the magnetic susceptibility (quoted by Xiao et al., arXiv:1307.1377, 2013).", "The measured bulk modulus is 161 GPa, by x-ray diffraction under pressure, on a powder (Garg et al., Crystals, 2019).", "A real order can be non-collinear, or repeat over a longer distance than any of the few arrangements that are calculated.", "An ordered moment that is measured by neutrons includes the orbital part, and in an antiferromagnet is lowered by zero-point fluctuations of the spins, while a calculated one is the spin within a sphere.", "Measured: volume 8.76 Å³/atom (diffraction)."], "notes_on_the_results": {"notes": ["Through its 6 O, Li shares edges with 6 Li and 6 Cr, and corners with 6 Cr. Through its 6 O, Cr shares edges with 6 Li and 6 Cr, and corners with 6 Li.", "Another structure of this formula, one from the Materials Project in space group Fd-3m, lies 1 meV per atom above the crystal, which counts as a tie, and has nearly the same volume.", "The relaxed crystal is itself among the listed phases, one from the Materials Project, and the Materials Project or the COD lists a sample in its space group.", "The lowest calculated mixture of competing phases rests on the fitted energy of Cr, with which that metal's compounds are usually off by 0.1 eV for each of its atoms, and seldom by over 0.3. Alloys and other metal-rich compounds of Cr are left out in r²SCAN+U, and one of them might lower the mixture.", "A non-collinear magnetic order, of which none was calculated, is likely to be lower.", "In its magnetic order, a distortion strains the crystal by up to 0.3% and shifts atoms by up to 0.02 Å, which is averaged out in the structure that is given.", "Occupations of the d shells' natural orbitals, out of 1 for each spin, with U = 1 eV on Cr: Cr, majority 0.99 × 2, 0.98, 0.31 × 2 and minority 0.25, 0.24, 0.10 × 3."]}, "run_times": {"relaxation_and_ground_state": ["r²SCAN+U single point, 17 runs: from 2 s (4 atoms, 196 k-points, light settings) to 29 s (16 atoms, 400 k-points, spin-polarised) on 4 vCPUs, summing to 2.3 min.", "r²SCAN+U relaxation, 3 runs (spin-polarised, 7 steps): from 5 s (4 atoms, 256 k-points) to 19 s (16 atoms, 60 k-points) on 4 vCPUs, summing to 36 s.", "r²SCAN+U single point with band energies, 3 runs (16 atoms, 400 k-points, spin-polarised): from 19 s (bands at 20 k-points) to 62 s (bands at 121 k-points) on 4 vCPUs, summing to 1.8 min.", "Together these used 19 vCPU-minutes."]}}